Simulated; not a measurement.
{"formula": "NiRuSe4", "space_group": "P2_1/c", "property": "band gap and magnetic moments under pressure", "method": {"name": "r²SCAN, from cells of slightly less and more volume with the shape and atoms relaxed, at 0 K", "program": "dft", "known_error": "In our tests of r²SCAN on nine mostly stiff crystals without moments, the gap's dE/d ln V was on average 1.0 eV from the measured one and its dE/dP 7 meV per GPa, though a soft crystal's error per GPa can be many times that, and those tests say nothing of a magnet's slopes."}, "notes": ["The remaining notes are on the crystal's structure and ground state.", "r²SCAN's large moments can open a gap in a chalcogenide or pnictide of Fe, Co or Ni that is really a metal, as FeSe is, though a real gap may also be over twice as wide.", "r²SCAN can choose the wrong magnetic order, or give one to a crystal that really has none."], "values": {"gap_slope_with_pressure_meV_per_GPa": null, "gap_slope_with_log_volume_eV": null, "least_direct_gap_slope_with_log_volume_eV": null, "log_moment_slope_with_log_volume": 0.65, "hydrostatic_bulk_modulus_GPa": 105}, "structure": {"cell": {"a": 6.002, "b": 6.006, "c": 6.004, "beta": 90.21}, "sites": [["Ni", "2a", 0, 0, 0], ["Ru", "2d", 0.5, 0, 0.5], ["Se", "4e", 0.1194, 0.115, 0.3866], ["Se", "4e", 0.3871, 0.6204, 0.3789]], "relaxed_in": "r²SCAN", "starting_structure": "a calculated one, made by putting other elements into a structure from the Materials Project or the Crystallography Open Database and relaxing it with the learned potential PET-OMat"}, "ground_state": {"method": "r²SCAN", "program": "dft", "energy_above_hull_meV_per_atom": 8, "band_gap_eV": 0.05, "magnetic_order": "antiferromagnetic"}, "notes_on_the_results": {"notes": ["With 1% less and more volume (steps of 0.01 in ln V), and the shape and atoms relaxed, in the same magnetic order, the pressure changes by +1.08 and −1.03 GPa, which is a bulk modulus of 105 GPa. Each 1% of volume changes a by 0.36%, b by 0.32% and c by 0.32%, and the angles too.", "The r²SCAN gap falls under 0.05 eV, which counts as none, when squeezed, so no slope is given. From the squeezed cell to the stretched one, the conduction bands begin 0.010, 0.052 and 0.093 eV above the top of the valence bands.", "The integral of the spin density's size, which is 0.29 μB per atom, changes by −0.68% when squeezed and by +0.62% when stretched, so d ln m/d ln V is 0.65."]}, "run_times": {"this_property": ["r²SCAN relaxation in a fixed cell, 7 runs (12 atoms, 180 k-points, spin-polarised): from 31 s (1 step) to 57 s (3 steps) on 16 vCPUs (AMD EPYC), summing to 5.5 min.", "r²SCAN single point with band energies, 2 runs (12 atoms, 180 k-points, spin-polarised): 44 s (bands at 292 k-points) and 61 s (bands at 542 k-points) on 16 vCPUs (AMD EPYC).", "Together these used 1.9 vCPU-hours."]}}